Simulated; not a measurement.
{"formula": "SrNi2P2", "space_group": "I4/mmm", "property": "band gap", "method": {"name": "HSE06, without phonons or spin–orbit coupling", "program": "dft", "known_error": "In our tests HSE06 closed several narrow gaps, of up to 0.3 eV, and an optical one of 0.75 eV. A zero can also be false where the real crystal has a lower symmetry."}, "structure": {"cell": {"a": 3.888, "c": 11.101}, "sites": [["Sr", "2a", 0, 0, 0], ["Ni", "4d", 0, 0.5, 0.25], ["P", "4e", 0, 0, 0.3485]], "relaxed_in": "r²SCAN", "starting_structure": "a calculated one from the Materials Cloud three-dimensional crystals database, as copied in the data set Massive Atomic Diversity"}, "values": {"band_gap_eV": 0.0}, "measured": ["Measured on SrNi2P2 (Immm): band gap 0 eV (a metal, no gap)."], "ground_state": {"method": "r²SCAN", "program": "dft", "energy_above_hull_meV_per_atom": 0, "band_gap_eV": 0.0, "magnetic_order": "none"}, "run_times": {"this_property": ["HSE06 single point with band energies (5 atoms, 243 k-points, bands at 6 k-points): 31 s on 16 vCPUs (AMD EPYC)."]}}